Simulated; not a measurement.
{"formula": "Pt6GaAl", "space_group": "P4/mmm", "property": "plasma frequency and Fermi velocity", "method": {"name": "r²SCAN", "program": "The DFT code and BoltzTraP2 26.3.1", "known_error": "In our tests on 28 metals, its plasma frequencies missed the measured ones by 13% in the median and were mostly too high, most of all in the magnets Fe and FeSn, at 1.7 and 2.6 times the measured."}, "notes": ["BoltzTraP2 interpolated the bands from 405 irreducible k-points. The sums over the Fermi surface are at 300 K, without spin–orbit coupling. The plasma frequency is Drude's, unscreened. All electrons are taken to have one mean free path λ, which isn't calculated. Correlations that make electrons heavier are left out."], "values": {"plasma_frequency_eV": 4.41, "rms_fermi_velocity_1e5_m_per_s": 4.02, "resistivity_times_mean_free_path_1e-16_ohm_m2": 10.7, "lowest_plasma_frequency_eV": 4.33, "highest_plasma_frequency_eV": 4.44, "resistivity_times_mean_free_path_along_best_axis_1e-16_ohm_m2": 10.6, "resistivity_times_mean_free_path_along_worst_axis_1e-16_ohm_m2": 11.0}, "structure": {"cell": {"a": 3.899, "c": 7.798}, "sites": [["Pt", "1a", 0, 0, 0], ["Pt", "1b", 0, 0, 0.5], ["Pt", "4i", 0, 0.5, 0.2531], ["Ga", "1c", 0.5, 0.5, 0], ["Al", "1d", 0.5, 0.5, 0.5]], "relaxed_in": "r²SCAN", "starting_structure": "a calculated one from the Alexandria database"}, "ground_state": {"method": "r²SCAN", "program": "dft", "energy_above_hull_meV_per_atom": 15, "magnetic_order": "none"}, "notes_on_the_results": {"notes": ["The plasma frequency is 4.44 eV in the ab plane and 4.33 along c, with a root mean square of 4.41. On their own k-mesh, these sums have 0.68 states per eV and atom at the Fermi level.", "The resistivity times λ is 10.6 × 10⁻¹⁶ Ω m² in the ab plane and 11.0 along c, with a harmonic mean of 10.7."]}, "run_times": {"this_property": ["r²SCAN single point with band energies, 2 runs (8 atoms, 384 k-points): 9 s (bands at 72 k-points) and 15 s (bands at 175 k-points) on 4 vCPUs (AMD EPYC).", "r²SCAN single point with band energies, 3 runs (8 atoms, 384 k-points): from 9 s (bands at 405 k-points) to 13 s (bands at 320 k-points) on 16 vCPUs (AMD EPYC), summing to 33 s.", "BoltzTraP2, band interpolation and Boltzmann transport, 3 runs (8 atoms, 8 bands): from 4 s (72 irreducible k-points) to 6 s (405 irreducible k-points) on 4 vCPUs (Intel Xeon), summing to 14 s.", "Together these used 11 vCPU-minutes."]}}